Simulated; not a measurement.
{"formula": "BaPd2GeAs", "space_group": "I4/mmm", "property": "electric field gradients and quadrupole couplings", "method": {"name": "r²SCAN", "program": "dft", "known_error": "In our tests on 74 crystals, 83 quadrupole couplings of various elements lay typically 10% from the measured ones, and within 25% four times in five, though small ones can be far off."}, "notes": ["The gradients are for atoms at rest. Vzz is the tensor's principal value of largest size. A coupling is the size of eQVzz/h, for the isotope's tabulated quadrupole moment Q (Stone, IAEA, INDC(NDS)-0833, 2021). A site's number counts its element's sites in the structure's order."], "caution": "Some of these results are doubtful; see the notes after them.", "structure": {"cell": {"a": 4.447, "c": 21.308}, "sites": [["Ba", "4e", 0, 0, 0.1221], ["Pd", "4c", 0, 0.5, 0], ["Pd", "4e", 0, 0, 0.3087], ["Ge", "4d", 0, 0.5, 0.25], ["As", "4e", 0, 0, 0.4342]], "relaxed_in": "r²SCAN", "starting_structure": "a calculated one, made by putting other elements into a structure from the Materials Project or the Crystallography Open Database and relaxing it with the learned potential PET-OMat"}, "values": {"sites": {"Ba": {"Vzz_1e21_V_per_m2": -0.01}, "Pd1": {"Vzz_1e21_V_per_m2": null}, "Pd2": {"Vzz_1e21_V_per_m2": null}, "Ge": {"Vzz_1e21_V_per_m2": -10.1, "asymmetry": 0.0, "isotope": "73Ge", "quadrupole_coupling_size_MHz": 47.9, "highest_NQR_line_MHz": 7.98}, "As": {"Vzz_1e21_V_per_m2": 11.5, "asymmetry": 0.0, "Vzz_axis": "along c (along its bonds to As and Pd)", "isotope": "75As", "quadrupole_coupling_size_MHz": 86.5, "highest_NQR_line_MHz": 43.3}}}, "ground_state": {"method": "r²SCAN", "program": "dft", "energy_above_hull_meV_per_atom": 53, "magnetic_order": "none"}, "notes_on_the_results": {"notes": ["In 10²¹ V/m², Vzz comes out as +6.04 (asymmetry 0.04) at Pd1 and −1.71 (asymmetry 0.00) at Pd2. That isn't given as a value, since it's what is left of large parts that cancel, on which our codes have disagreed.", "By Löwdin's projections, As's p orbital along the axis of Vzz holds 1.10 electrons, and the two across it 1.26 each on average. These counts move charge from anions to cations, so they compare only between sites with like neighbours, and to about 0.03 electron. In our tests an imbalance of under 0.2 electron followed the gradient poorly.", "At Ba and Ge, a coarser mesh of k-points may change the gradient by up to a quarter, or by 0.04 × 10²¹ V/m² where it is small.", "At Ba the asymmetry comes out as 0.00, and 137Ba's coupling and highest NQR line as 0.079 and 0.039 MHz. Only Vzz is given as a value, and it shows only that the gradient is near zero, since in a metal so small a one may be mostly the k-mesh's noise."]}, "run_times": {"this_property": ["r²SCAN single point with electric field gradients, 2 runs (10 atoms): 12 s (1,125 k-points) and 18 s (1,944 k-points) on 16 vCPUs (AMD EPYC).", "r²SCAN single point (10 atoms, 512 k-points): 38 s on 4 vCPUs (AMD EPYC).", "Together these used 11 vCPU-minutes."]}}